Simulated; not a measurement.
{"formula": "LaMnFeP2", "space_group": "I-4m2", "property": "magnetic ordering temperature, exchange couplings and magnons", "method": {"name": "r²SCAN linear response, with a classical Monte Carlo", "program": "The DFT code and UppASD 6.0.2"}, "notes": ["The spins are turned slightly, with all the electrons free to relax, and the energy is mapped on E = −Σ J e·e over pairs of unit vectors, so a positive J favours parallel spins.", "The model leaves out anisotropy, which can hold a collinear order against a small gain.", "The Curie–Weiss temperature is much rougher than an ordering temperature, and can have the wrong sign where couplings compete.", "A coupling's neighbours are the number of such pairs that an atom of its first site has, on average.", "The remaining notes are on the crystal's structure and ground state.", "r²SCAN puts the magnetic metals Cr, Fe and Co too low in energy beside many of their compounds, so one that has been made can seem unstable, most of all where that element is among its competing phases.", "r²SCAN can give a metal moments that are too large, or that the real one lacks, and can choose the wrong order."], "caution": "Some of these results are doubtful; see the notes after them.", "structure": {"cell": {"a": 3.862, "c": 11.701}, "sites": [["La", "2a", 0, 0, 0], ["Mn", "2c", 0, 0.5, 0.25], ["Fe", "2d", 0, 0.5, 0.75], ["P", "4e", 0, 0, 0.3616]], "relaxed_in": "r²SCAN", "starting_structure": "a calculated one from the Open Quantum Materials Database"}, "values": {"neel_temperature_K": null, "mean_field_temperature_K": null, "curie_weiss_temperature_K": -362, "model_keeps_the_order": false, "magnon_bandwidth_meV": null, "mean_spins_with_what_they_induce_μB": {"Mn": 3.41, "Fe": 2.25}, "chief_couplings": [{"pair": "Mn–Fe", "distance_Å": 2.73, "neighbours": 2, "spins": "opposed", "J_meV": -45.1}, {"pair": "Mn–Fe", "distance_Å": 2.73, "neighbours": 2, "spins": "parallel", "J_meV": 26.6}, {"pair": "Mn–Fe", "distance_Å": 5.85, "neighbours": 2, "spins": "opposed", "J_meV": -4.8}, {"pair": "Mn–Fe", "distance_Å": 6.11, "neighbours": 4, "spins": "parallel", "J_meV": 3.5}, {"pair": "Mn–Fe", "distance_Å": 6.11, "neighbours": 4, "spins": "opposed", "J_meV": -1.3}, {"pair": "Mn–Mn", "distance_Å": 3.86, "neighbours": 4, "spins": "opposed", "J_meV": -18.9}, {"pair": "Mn–Mn", "distance_Å": 5.46, "neighbours": 2, "spins": "parallel", "J_meV": -11.9}, {"pair": "Mn–Mn", "distance_Å": 5.46, "neighbours": 2, "spins": "parallel", "J_meV": -7.3}, {"pair": "Mn–Mn", "distance_Å": 6.46, "neighbours": 4, "spins": "opposed", "J_meV": -6.5}, {"pair": "Mn–Mn", "distance_Å": 6.46, "neighbours": 4, "spins": "parallel", "J_meV": 2.7}, {"pair": "Fe–Fe", "distance_Å": 3.86, "neighbours": 4, "spins": "opposed", "J_meV": 1.3}, {"pair": "Fe–Fe", "distance_Å": 5.46, "neighbours": 2, "spins": "parallel", "J_meV": 8.8}, {"pair": "Fe–Fe", "distance_Å": 5.46, "neighbours": 2, "spins": "parallel", "J_meV": -6.5}]}, "ground_state": {"method": "r²SCAN", "program": "dft", "energy_above_hull_meV_per_atom": 88, "magnetic_order": "antiferromagnetic"}, "notes_on_the_results": {"notes": ["In this calculation it is a metal.", "All of one atom's couplings add up to: Mn +230, Fe +162 meV. In such a sum each counts as positive where it favours this order. The model fades them out between 12 and 24 Å, and each sum is of the faded ones, though the chief couplings are given whole. Pairs that the crystal's symmetry relates have different couplings in this order, which no Heisenberg model on a rigid lattice would give. One cause may be that the order strains the cell, so that the pairs' lengths differ from those listed by up to 0.04 Å. The couplings are therefore averaged for all but the magnons, and then add up to: Mn +42.1, Fe −22.1 meV. In the model, parallel spins lie 43 meV per spin above this order, with the structure held.", "Cooled in UppASD, the model ends in a spiral or canted state, 18 meV per spin below this order. That gain is 78.0% of the cooled state's energy. In that state the Mn–Fe pairs at 2.73 Å that are parallel in this order have a mean cosine of −0.07, and the Mn–Fe pairs at 2.73 Å that are opposed in this order have a mean cosine of −0.15.", "In a classical Monte Carlo (UppASD) the cooled state orders at 113 K, against 192 K in mean field. Since that state isn't the collinear order that was calculated, neither of its temperatures is given as a value. Couplings from small turns may not hold so far from the calculated order, so they suggest only that turning some spins would lower it.", "The response is on a k-mesh of 648 points, with a smearing of 0.1 eV.", "A metal's distant couplings converge slowly. In our test on 142 metals of up to 16 atoms, by the force theorem, a k-mesh 1.5 times as fine, with the couplings faded out by 36 Å, changed the mean-field temperature by a median 1%. It changed those stiffnesses and magnon speeds that we would give as values by a median 3%, and one in ten by over 14%, and it reversed the order's stability against small turns in 9 of the metals.", "The remaining notes are on the crystal's structure and ground state.", "In its magnetic order, a distortion strains the crystal by up to 0.8%, which is averaged out in the structure that is given."]}, "run_times": {"this_property": ["r²SCAN single point (10 atoms, 96 k-points, spin-polarised, light settings): 13 s on 4 vCPUs (AMD EPYC).", "r²SCAN single point with exchange couplings (10 atoms, 648 k-points, spin-polarised): 8.6 min on 16 vCPUs (Intel Xeon).", "UppASD, classical Heisenberg Monte Carlo temperature scan with the model's ground state and spin waves (4 spins and 2,616 couplings per cell, supercells of some thousands of spins): 6.5 min on 4 vCPUs (Intel Xeon).", "Together these used 2.8 vCPU-hours."]}}